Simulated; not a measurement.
{"formula": "ZnGa3As4", "space_group": "I-42m", "property": "orbital make-up of the electronic states", "method": {"name": "r²SCAN, with Löwdin's projections of the states", "program": "our DFT code", "known_error": "In our tests on 61 crystals, our DFT code and VASP agreed within 0.05 eV on a centre and 1 point on a share nine times in ten, but another choice of orbitals often changes a share by 10 to 60% of itself, and typically moves a centre by 0.1 eV, or by 0.3 for an early metal's d and 0.7 for a metal's p."}, "notes": ["Our DFT code projects the states on free atoms' orbitals, made orthogonal by Löwdin's method, and our own script averages over energy, so counts and shares are approximate.", "A shell's centre is the mean energy of the middle 80% of its filled states, over all its element's atoms, and its marks are the means around their 10% and 90% points. Its count includes its share of the bonds, so a formally empty shell has one too.", "In our tests against measurement (in arXiv:1505.05245 and arXiv:2007.11150), r²SCAN put the d states of Zn and Cd 1.6 to 3.2 eV too high.", "Energies are from the Fermi level, and states are counted down to −17 eV. A shell may have gaps between its marks, so its centre is a mean and needn't be a level. Weight in a distant band can pull a mark far out, and the centre too.", "Densities of states are of both spins, and are converged to about 5%, except beside narrow peaks and in dips. Those at the Fermi level are averaged over about 0.1 eV, so beside a steep edge they take in its tail.", "The rest of the states lies in shells that aren't named, such as most elements' outer s, or in no orbital, as between the atoms. Most metals' empty p shells aren't projected on, so their neighbours' counts and shares take in part of that weight."], "values": {"filled_shells": {"Zn 3d": {"electrons_per_atom": 10.0, "centre_eV": -6.59, "lower_mark_eV": -6.7, "upper_mark_eV": -6.2}, "Ga 4s": {"electrons_per_atom": 1.1, "centre_eV": -6.61, "lower_mark_eV": -11.5, "upper_mark_eV": -3.3}, "Ga 4p": {"electrons_per_atom": 1.9, "centre_eV": null, "lower_mark_eV": null, "upper_mark_eV": -0.9}, "As 4s": {"electrons_per_atom": 1.5, "centre_eV": -10.45, "lower_mark_eV": -12.0, "upper_mark_eV": -5.6}, "As 4p": {"electrons_per_atom": 3.8, "centre_eV": -2.42, "lower_mark_eV": -5.9, "upper_mark_eV": -0.5}}, "states_at_the_fermi_level_per_eV_per_atom": 0.3, "mean_states_per_eV_per_atom_in_ranges_from_the_fermi_level": {"−1.5 to 0 eV": 0.6, "−0.3 to 0 eV": 0.47, "0 to 0.3 eV": 0.25, "0 to 1.5 eV": 0.083}, "shares_at_the_fermi_level_percent": {"As 4p": 81, "Ga 4p": 11, "Zn 3d": 2, "As 4s": 1, "Ga 4s": 1, "the rest": 4}, "states_at_the_fermi_level_per_eV_per_atom_of_its_element": {"Zn 3d": 0.038, "Ga 4s": 0.006, "Ga 4p": 0.09, "As 4s": 0.007, "As 4p": 0.48}}, "structure": {"cell": {"a": 5.651, "c": 11.31}, "sites": [["Zn", "2a", 0, 0, 0], ["Ga", "2b", 0, 0, 0.5], ["Ga", "4d", 0, 0.5, 0.25], ["As", "8i", 0.249, 0.249, 0.1242]], "relaxed_in": "r²SCAN", "starting_structure": "a calculated one from the Alexandria database"}, "ground_state": {"method": "r²SCAN", "program": "our DFT code", "energy_above_hull_meV_per_atom": 51, "magnetic_order": "none"}, "notes_on_the_results": {"notes": ["Part of Ga 4p lies far down, among the s bands, which pull its lower mark down to −10.9 eV, and can pull its centre too, which comes out at −4.25 eV, so neither is given as a value.", "Within 1.5 eV of the Fermi level the density of states, per eV and atom and averaged over about 0.1 eV, is highest (0.76) at −1.25 eV. Within 1.5 eV of the Fermi level it is lowest (0.000) at +1.35 eV."]}, "run_times": {"this_property": ["Our DFT code, r²SCAN single point with density of states (8 atoms, 7×7×7 k-mesh, 13×13×13 k-mesh for the density of states): 27 s on 16 vCPUs (AMD EPYC)."]}}